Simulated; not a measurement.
{"formula": "MgGa2Br8", "space_group": "C2/m", "property": "spin–orbit splittings at the band edges", "method": {"name": "r²SCAN with spin–orbit coupling", "program": "dft", "known_error": "In our tests on 11 semiconductors with no atom heavier than tellurium, r²SCAN's split-off energies were typically 5% under the measured ones (in Carrier and Wei, arXiv:cond-mat/0403409), while its gaps are usually too narrow, and its spin splittings have had only one test against measurement (Sakano et al., arXiv:1205.3005)."}, "notes": ["The bands, and so the gap, were made self-consistent with spin–orbit coupling, with no atom moved.", "The crystal has an inversion, which with time reversal keeps every level twofold, so no band's spins are split.", "The remaining notes are on the crystal's structure and ground state.", "The gap of a halide in r²SCAN+rVV10 is typically 25 to 35% too narrow, by our tests."], "caution": "The crystal's structure or ground state is in some doubt; see the notes after the results.", "values": {"r²SCAN_gap_without_the_coupling_eV": 3.51, "r²SCAN_gap_with_the_coupling_eV": 3.4, "valence_top_at": "Γ", "conduction_bottom_at": "Γ", "valence_spin_splitting_meV": 0, "valence_spin_splitting_coefficient_α_eV_Å": 0, "conduction_spin_splitting_meV": 0, "conduction_spin_splitting_coefficient_α_eV_Å": 0}, "structure": {"cell": {"a": 13.319, "b": 8.052, "c": 6.292, "beta": 92.79}, "sites": [["Mg", "2a", 0, 0, 0], ["Ga", "4i", 0.1775, 0, 0.6222], ["Br", "4i", 0.1741, 0, 0.2485], ["Br", "4i", 0.3426, 0, 0.7392], ["Br", "8j", 0.0852, 0.2255, 0.758]], "relaxed_in": "r²SCAN+rVV10", "starting_structure": "a calculated one from the Alexandria database"}, "ground_state": {"method": "r²SCAN+rVV10", "program": "dft", "energy_above_hull_meV_per_atom": 7, "magnetic_order": "none"}, "notes_on_the_results": {"notes": ["Without the coupling, neither edge is a threefold level that lies clear of the other bands, so no split-off energy is given.", "The remaining notes are on the crystal's structure and ground state.", "The crystal's relaxation moved far from the starting structure.", "The crystal lies 7 meV per atom above another structure of this formula, one built by analogy with a form of MgAl₂Cl₈, in space group C2/c."]}, "run_times": {"this_property": ["r²SCAN single point, 2 runs (11 atoms): 19 s (30 k-points) and 39 s (120 k-points) on 4 vCPUs (Intel Xeon).", "r²SCAN single point with band energies (11 atoms, 30 k-points, bands at 68 k-points): 9 s on 16 vCPUs (Intel Xeon).", "r²SCAN single point with band energies (11 atoms, 30 k-points, bands at 29 k-points): 19 s on 4 vCPUs (Intel Xeon).", "r²SCAN+SOC single point with band energies (11 atoms, 30 k-points, with a search for the band edges over many further k-points): 29 s on 16 vCPUs (Intel Xeon).", "Together these used 15 vCPU-minutes."]}}